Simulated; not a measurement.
{"formula": "Ag3(AsF6)F2", "space_group": "C222", "property": "large polarons", "method": {"name": "r²SCAN+rVV10, by Fröhlich's model and Feynman's solution of it, from the band masses, the Born charges and the vibrations at Γ, with the response to a field in r²SCAN", "program": "dft", "known_error": "In our tests on six simple semiconductors and halides, the electrons' coupling lay within 20% of the value that follows from measurements in five (listed by Devreese, arXiv:cond-mat/0004497) and was half of it in CuCl (whose measured phonon we took from memory), and holes, edges of d or f bands and compounds of Pb, Bi or Po weren't tested."}, "notes": ["The remaining notes are on the crystal's structure and ground state.", "r²SCAN+rVV10 puts Cu's and Ag's filled d levels too high, so such a compound's gap is typically 1 to 2 eV too narrow, and can close."], "caution": "Some of these results are doubtful; see the notes after them.", "structure": {"cell": {"a": 5.599, "b": 7.609, "c": 8.836}, "sites": [["Ag", "2a", 0, 0, 0], ["Ag", "4k", 0.25, 0.25, 0.7956], ["As", "2d", 0, 0, 0.5], ["F", "4g", 0, 0.2781, 0], ["F", "4h", 0, 0.2266, 0.5], ["F", "8l", 0.2197, -0.0043, 0.6409]], "relaxed_in": "r²SCAN+rVV10", "starting_structure": "a calculated one from the Alexandria database"}, "values": {"electron_frohlich_coupling": null, "electron_polaron_binding_meV": null, "electron_polaron_mass_m_e": null, "hole_frohlich_coupling": null, "hole_polaron_binding_meV": null, "hole_polaron_mass_m_e": null, "mean_longitudinal_polar_phonon_meV": null}, "ground_state": {"method": "r²SCAN+rVV10", "program": "dft", "energy_above_hull_meV_per_atom": 116, "magnetic_order": "none"}, "notes_on_the_results": {"notes": ["A vibration at Γ is imaginary, at 49i cm⁻¹, so the crystal would distort. That vibration's kinetic energy is 70% F and 30% Ag. The model can't be solved with that vibration. ε∞, which doesn't depend on the vibrations, is 2.55.", "The remaining notes are on the crystal's structure and ground state.", "The crystal's relaxation moved far from the starting structure.", "The crystal's strongest bonds, judged by their lengths, formed layers before its relaxation, and now form a three-dimensional network."]}, "run_times": {"this_property": ["r²SCAN+rVV10 finite-difference Γ-point phonons with their ground state (12 atoms, 96 k-points): 2.5 min on 16 vCPUs (Intel Xeon).", "r²SCAN DFPT permittivity and Born charges with their ground state (12 atoms, 96 k-points, further k-points of its own for the field's response): 37 s on 16 vCPUs (AMD EPYC).", "r²SCAN+rVV10 single point with band energies, 4 runs (12 atoms, 48 k-points): from 12 s (bands at 5 k-points) to 26 s (bands at 56 k-points) on 4 vCPUs (Intel Xeon), summing to 68 s.", "Together these used 54 vCPU-minutes."]}}